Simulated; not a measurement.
{"formula": "Bi6MnTe10", "space_group": "R-3m", "property": "electronic permittivity and Born charges", "method": {"name": "HSE06 perturbation theory, with the ions held, on the structure from r²SCAN+rVV10, in its magnetic order", "program": "dft", "known_error": "In our tests of HSE06 on 15 magnetic insulators, beside four in which it gave no value or didn't finish, the electronic permittivity was typically 6% from the measured one, and no crystal's mean error was much over 10%, except in two compounds of Eu, whose values were 20 and 51% too high, but no tested crystal was made of layers or chains."}, "notes": ["The indices and the reflectance, at normal incidence, hold well below the gap and above the vibrations, and the polarisability is by Clausius and Mossotti's relation. A single permittivity is a mean over directions, and the single index and the reflectance follow from the mean electronic permittivity. The principal indices are listed lowest first, and the birefringence is their spread.", "Tensors have x along a and y in the plane of a and b, and a Born tensor is that of the atom at its site's listed position, with a row for each direction of the field. An element's sites are numbered in the structure's order.", "The structure's stability wasn't tested in HSE06.", "The remaining notes are on the crystal's structure and ground state.", "The ground state's band edges weren't searched for again with spin–orbit coupling, so its gap with that may be too wide. The ground state's two gaps alone don't show whether spin–orbit coupling has inverted the bands.", "Without spin–orbit coupling, the gap in r²SCAN+rVV10 of a compound of Pb, Bi or Po can be far wider than the real one, as it is in PbTe and Bi₂Te₃.", "With spin–orbit coupling a gap in r²SCAN+rVV10 is usually too narrow, unless the bands are inverted, so it needn't be nearer the real one than the gap without.", "r²SCAN+rVV10 can choose the wrong magnetic order, or give one to a crystal that really has none."], "caution": "Some of these results are doubtful; see the notes after them.", "structure": {"cell": {"a": 4.361, "c": 104.449}, "sites": [["Bi", "6c", 0, 0, 0.2368], ["Bi", "6c", 0, 0, 0.2984], ["Bi", "6c", 0, 0, 0.4692], ["Mn", "3a", 0, 0, 0], ["Te", "6c", 0, 0, 0.0513], ["Te", "6c", 0, 0, 0.1162], ["Te", "6c", 0, 0, 0.181], ["Te", "6c", 0, 0, 0.348], ["Te", "6c", 0, 0, 0.4133]], "relaxed_in": "r²SCAN+rVV10", "starting_structure": "a guess, made by putting other elements into another crystal's structure, and relaxing or resizing it with learned potentials"}, "values": {"electronic_permittivity": 20.8, "refractive_index": 4.57, "principal_refractive_indices": [4.018, 4.817, 4.817], "birefringence": 0.798, "reflectance_below_the_gap": 0.41, "electronic_polarisability_Å3_per_formula_unit": 119, "electronic_permittivity_tensor": [[23.2, 0, 0], [0, 23.2, 0], [0, 0, 16.1]], "born_charges_e": [{"site": "Bi1", "mean": 5.95, "tensor": [[7.39, 0, 0], [0, 7.39, 0], [0, 0, 3.05]]}, {"site": "Bi2", "mean": 5.34, "tensor": [[6.53, 0, 0], [0, 6.53, 0], [0, 0, 2.96]]}, {"site": "Bi3", "mean": 5.98, "tensor": [[7.44, 0, 0], [0, 7.44, 0], [0, 0, 3.06]]}, {"site": "Mn", "mean": 3.86, "tensor": [[4.05, 0, 0], [0, 4.05, 0], [0, 0, 3.47]]}, {"site": "Te1", "mean": -2.88, "tensor": [[-3.8, 0, 0], [0, -3.8, 0], [0, 0, -1.03]]}, {"site": "Te2", "mean": -5.31, "tensor": [[-5.91, 0, 0], [0, -5.91, 0], [0, 0, -4.12]]}, {"site": "Te3", "mean": -3.31, "tensor": [[-4.47, 0, 0], [0, -4.47, 0], [0, 0, -1.0]]}, {"site": "Te4", "mean": -4.47, "tensor": [[-4.84, 0, 0], [0, -4.84, 0], [0, 0, -3.72]]}, {"site": "Te5", "mean": -3.24, "tensor": [[-4.38, 0, 0], [0, -4.38, 0], [0, 0, -0.95]]}]}, "ground_state": {"method": "r²SCAN+rVV10", "program": "dft", "energy_above_hull_meV_per_atom": 4, "magnetic_order": "ferromagnetic", "kind_of_order_is_decided_in_this_method": false}, "notes_on_the_results": {"notes": ["Those differ slightly, which adds to the error of any difference between the runs, and can by itself fail a check.", "The field's first k-mesh was too coarse, so HSE06's response is from a finer one.", "Where the gap without exact exchange is narrow or closed, as it is here, HSE06's electronic permittivity can be far off. In our test on PbS, as HSE06 relaxed it, it was 24% too low.", "Spin–orbit coupling more than halves the gap in r²SCAN+rVV10, so these values, which leave it out, may be far off.", "The remaining notes are on the crystal's structure and ground state.", "The magnetic order is undecided, since the lowest states are too close to rank with confidence."]}, "run_times": {"this_property": ["HSE06 single point (17 atoms, 25 k-points, spin-polarised): 93 s on 16 vCPUs (Intel Xeon).", "HSE06 DFPT permittivity and Born charges with their ground state (17 atoms, 25 k-points, spin-polarised): 88 min on 32 vCPUs (Intel Xeon).", "PBEsol+U single point, 5 runs (17 atoms, spin-polarised): from 9 s (25 k-points, light settings) to 74 s (100 k-points) on 4 vCPUs, summing to 2.5 min.", "PBEsol+U search for the lowest filling of the orbitals, 2 runs (17 atoms, 16 k-points, spin-polarised, light settings): 61 s to 2.0 min each on 4 vCPUs.", "PBEsol+U single point with band energies, 2 runs (17 atoms, 100 k-points, spin-polarised): 25 s (bands at 3 k-points) and 26 s (bands at 35 k-points) on 16 vCPUs.", "HSE06 DFPT permittivity and Born charges with their ground state (17 atoms, 64 k-points, further k-points of its own for the field's response, spin-polarised): 3.7 h on 32 vCPUs (Intel Xeon).", "Together these used 167 vCPU-hours."]}}